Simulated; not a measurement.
{"formula": "Au7Al5", "space_group": "C2/m", "property": "optical response and colour of a metal", "method": {"name": "r²SCAN", "program": "dft", "known_error": "In our tests on 21 metals, its reflectance near 633 nm missed the measured one by 4 percentage points in the median, but by 19 to 28 in copper, TiN and AuAl₂, and in an earlier test by 38 in VN."}, "notes": ["The spectrum is that of independent particles, without local fields or spin–orbit coupling. The free electrons' damping isn't calculated, but taken as 0.1 eV. The transitions between bands are smeared by 0.1 eV, and their lifetimes, which would smooth peaks and dips, are left out.", "A reflectance is a flat surface's at normal incidence, and the colour is that of its mirror reflection in daylight. They and ε are means over polarisations. The film is free-standing and has that mean ε, and the sunlight is AM1.5G. The sphere is far smaller than the wavelength, and a value for a range is a mean over photon energy.", "r²SCAN puts the filled d bands of Au too high, so any transitions from them begin too low, in a true metal by some tenths of an eV.", "The lowest plasmon is taken as the first energy at which ε₁ rises through zero with an ε₂ under 2, or under 5 if that zero is sharp. The strongest peak of energy loss can lie far higher. Over 8 eV ε₁ often grazes zero, so the plasmon can be many eV wide, and another zero could have counted. Its energy hasn't been tested against measurement."], "values": {"unscreened_plasma_energy_of_free_electrons_eV": 5.47, "least_unscreened_plasma_energy_over_polarisations_eV": 5.25, "polarisation_of_plasmon_and_onset": "none, as they are those of the mean ε", "lowest_plasmon_eV": 12.66, "interband_onset_eV": null, "reflectance_percent": {"450 nm": 65, "550 nm": 67, "633 nm": 67, "650 nm": 67}, "permittivity_at_633_nm": {"ε1": -11, "ε2": 26}, "interband_ε2": {"0.5 eV": 79, "0.75 eV": 64, "1 eV": 57, "1.25 eV": 39, "1.5 eV": 36, "2 eV": 26, "3 eV": 14, "5 eV": 4.4}, "plasmonic_quality_−ε1/ε2_at_633_nm": 0.41, "colour_CIELAB": {"L*": 85, "a*": 0, "b*": 1, "C*": 1}, "sunlight_absorbed_by_an_opaque_piece_percent": 30, "daylight_through_a_10_nm_film_percent": 17, "width_of_hyperbolic_range_eV": 0.0, "absorption_of_a_small_sphere_in_water_um2_per_um3": {"400 to 700 nm": 12, "700 to 1350 nm": 3.3}, "mean_interband_ε2_from_800_to_2500_nm": 53}, "structure": {"cell": {"a": 13.238, "b": 3.368, "c": 10.653, "beta": 122}, "sites": [["Au", "2a", 0, 0, 0], ["Au", "4i", 0.1491, 0, 0.7836], ["Au", "4i", 0.1753, 0, 0.537], ["Au", "4i", 0.4464, 0, 0.7195], ["Al", "2d", 0, 0.5, 0.5], ["Al", "4i", 0.2053, 0, 0.2446], ["Al", "4i", 0.3532, 0, 0.0228]], "relaxed_in": "r²SCAN", "starting_structure": "a calculated one from the Alexandria database"}, "ground_state": {"method": "r²SCAN", "program": "dft", "energy_above_hull_meV_per_atom": 64, "magnetic_order": "none"}, "notes_on_the_results": {"notes": ["The free electrons' plasma energy is 5.47 eV (5.8 along b, 5.4 at 15° from a and 5.2 at 47° from c). With the transitions between bands, the lowest plasmon lies at 12.66 eV, where the mean ε₁ rises through zero and ε₂, with the free electrons' part, is 1.9.", "The mean ε₂ of the transitions between bands is already over 1 at 0.3 eV, the lowest energy that is looked at, so no onset is given. A clear window, in which it stays under 1 just above the plasmon, is looked for only where the plasmon lies under 5 eV.", "At 633 nm, depending on the polarisation, the reflectance runs from 65 to 70%, a contrast of 4 points by the unrounded values.", "The absorption of a small sphere of it in water has no strong, clear peak between 0.5 and 5 eV, but rises to 117 μm² per μm³ by 5 eV. The sphere's plasmon needs ε₁ near −3.5 and a small ε₂."]}, "run_times": {"this_property": ["r²SCAN single point with independent-particle optics (12 atoms, 320 k-points, 137 bands, k·p interpolation between the k-points): 53 s on 16 vCPUs (AMD EPYC)."]}}